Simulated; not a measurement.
{"formula": "Cs2NaNpF6", "space_group": "Fm-3m", "property": "relaxed structure and formation energy", "method": {"name": "r²SCAN", "program": "dft", "known_error": "On compounds of Pa to Cm in our tests, with or without rVV10, it missed over 50 measured formation enthalpies by 0.07 to 0.08 eV per atom and 147 volumes by 2.2% on average."}, "notes": ["A learned potential took the relaxation's first steps, and DFT finished it. No distortion of lower symmetry was looked for, except any that an order of spins or orbitals brings, so the crystal may be unstable against one.", "The values with spin–orbit coupling rest on a further run, with no atom moved and the spins started along c. All the others leave it out. With Pa to Cm we haven't tested the coupling's effect on the formation energy against measurement, and it can differ much between functionals and between programs.", "The hull is built from a list of measured and predicted phases of these elements, in the same method. Most of those were relaxed by a learned potential and then loosely by DFT, which in a few left the potential's cell as it was.", "In our tests the cohesive energies of Th to Cm missed by up to 1 eV per atom.", "The formation energy is relative to bcc Cs, bcc Na, α-Np and F₂ molecules.", "Our list of phases has no other structure of this formula, so none was compared.", "A partly filled 5f shell has several states in r²SCAN, and a calculation can end in one that is up to 0.1 eV per atom above the lowest, with another gap and another ranking of the magnetic orders.", "The moments on neptunium are the spins alone, without the orbital moment, which opposes the spin and is usually as large or larger. The real moments on neptunium, and their order, may be quite different, or they may vanish.", "Neptunium has no stable isotope, so this crystal is radioactive.", "With spin–orbit coupling a gap in r²SCAN is usually too narrow, so it needn't be nearer the real one than the gap without.", "r²SCAN can choose the wrong magnetic order, or give one to a crystal that really has none."], "caution": "Some of these results are doubtful; see the notes after them.", "values": {"formation_energy_eV_per_atom": -3.404, "energy_above_hull_meV_per_atom": 16, "cohesive_energy_eV_per_atom": 4.61, "band_gap_eV": 1.9, "gap_is_direct": true, "least_direct_gap_eV": 1.9, "density_g_per_cm3": 5.41, "volume_Å3_per_atom": 19.63, "magnetic_order": "ferromagnetic", "kind_of_order_is_decided_in_this_method": false, "net_moment_μB_per_formula_unit": 4.0, "formation_energy_with_spin_orbit_eV_per_atom": -3.391, "band_gap_with_spin_orbit_eV": 1.5, "dimensions_of_bonding": 3, "is_polar": false, "nearest_neighbours_Å": {"Na–F": 2.31, "Np–F": 2.31, "Cs–F": 3.26}, "neighbours": {"Cs": "12 F at 3.26 Å [CsF₁₂ cuboctahedron]", "Na": "6 F at 2.31 Å [NaF₆ octahedron]", "Np": "6 F at 2.31 Å [NpF₆ octahedron]", "F": "1 Np at 2.31 Å, 1 Na at 2.31 Å and 4 Cs at 3.26 Å"}, "shortest_distances_of_other_pairs_Å": {"Cs–Na": 3.99, "Cs–Np": 3.99}, "lowest_mixture_of_other_formulas": [{"formula": "CsF", "space_group": "Fm-3m", "share_of_atoms": 0.4, "formation_energy_eV_per_atom": -2.856, "structure_is_from": "the Materials Project"}, {"formula": "NpF3", "space_group": "P6_3cm", "share_of_atoms": 0.4, "formation_energy_eV_per_atom": -4.219, "structure_is_by_analogy": true}, {"formula": "NaF", "space_group": "Fm-3m", "share_of_atoms": 0.2, "formation_energy_eV_per_atom": -2.951, "structure_is_from": "the Materials Project"}], "energy_above_that_mixture_meV_per_atom": 16}, "structure": {"cell": {"a": 9.226}, "sites": [["Cs", "8c", 0.25, 0.25, 0.25], ["Na", "4a", 0, 0, 0], ["Np", "4b", 0.5, 0.5, 0.5], ["F", "24e", 0.2501, 0, 0]], "relaxed_in": "r²SCAN", "before_relaxation": {"source": "a calculated one from the Alexandria database", "space_group": "Fm-3m", "cell": {"a": 9.333}, "sites": [["Cs", "8c", 0.25, 0.25, 0.25], ["Na", "4a", 0, 0, 0], ["Np", "4b", 0.5, 0.5, 0.5], ["F", "24e", 0.2541, 0, 0]]}}, "notes_on_the_results": {"notes": ["Through its 6 F, Na shares corners with 6 Np. Through its 6 F, Np shares corners with 6 Na. That count leaves out Cs.", "The magnetic order is undecided, since the lowest states are too close to rank with confidence.", "A distortion to a lower symmetry strains the crystal by up to 1.3% and shifts atoms by up to 0.05 Å, which is averaged out in the structure that is given.", "The band gap is direct, at L. Both edges of the gap belong to the majority spin. r²SCAN puts the filled 5f levels of neptunium too high and the empty ones too low, so the real gap may be much wider than r²SCAN's, as it was by 1.5 to 2 eV in our tests of three dioxides."]}, "run_times": {"relaxation_and_ground_state": ["The learned potential PET-OMat, first guess at the structure, which DFT may not use (10 atoms): 7 s on 4 vCPUs (Intel Xeon).", "r²SCAN single point, 7 runs (spin-polarised): from 6 s (10 atoms, 4×4×4 k-mesh, light settings) to 2.0 min (10 atoms, 6×6×6 k-mesh) on 4 vCPUs (AMD EPYC), summing to 5.1 min.", "r²SCAN single point, 2 runs (20 atoms, 108 k-points, spin-polarised): 64 s to 1.8 min each on 16 vCPUs (AMD EPYC).", "r²SCAN relaxation (10 atoms, 5×5×5 k-mesh, spin-polarised, 5 steps): 31 s on 4 vCPUs (AMD EPYC).", "r²SCAN relaxation (20 atoms, 36 k-points, spin-polarised, 6 steps): 73 s on 16 vCPUs (AMD EPYC).", "r²SCAN single point with band energies (10 atoms, 6×6×6 k-mesh, bands at 62 k-points, spin-polarised): 48 s on 16 vCPUs (AMD EPYC).", "r²SCAN single point with band energies, 2 runs (10 atoms, spin-polarised): 33 s (3×3×3 k-mesh, bands at 15 k-points) and 1.9 min (6×6×6 k-mesh, bands at 22 k-points) on 4 vCPUs (AMD EPYC).", "r²SCAN+SOC single point with band energies, 2 runs (10 atoms, 3×3×3 k-mesh): 39 s (bands at 15 k-points) and 69 s (with a search for the band edges over many further k-points) on 16 vCPUs (AMD EPYC).", "Together these used 2.3 vCPU-hours."]}}